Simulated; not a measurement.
{"formula": "HgPuBr6", "space_group": "C2/m", "property": "magnetic ground state among collinear orders", "method": {"name": "r²SCAN+rVV10", "program": "dft", "known_error": "On compounds of Ce, Yb and the actinides in our tests, it told rightly whether a magnet has a net moment or is an antiferromagnet in 29 of 41, and gave moments to 30 of 43 that have no magnetic order."}, "notes": ["The moments are spins alone, and a site's is that within a sphere whose radius is about 0.4 of its atom's shortest bond.", "A label such as Br1 counts that element's sites, in the structure's order.", "The values with spin–orbit coupling rest on a further run, with no atom moved and the spins started along c. All the others leave it out. A small change in an actinide's spin doesn't show that the coupling matters little.", "A partly filled 5f shell has several states in r²SCAN, and a calculation can end in one that is up to 0.1 eV per atom above the lowest, with another gap and another ranking of the magnetic orders.", "The moments on plutonium are the spins alone, without the orbital moment, which opposes the spin and is usually as large or larger. The real moments on plutonium, and their order, may be quite different, or they may vanish. With five 5f electrons plutonium's real moment is about 1 μB at most, and with six it is zero, so a larger spin here doesn't mean a larger real moment.", "r²SCAN puts the filled 5f levels of plutonium too high and the empty ones too low, so the real gap may be much wider than r²SCAN's, as it was by 1.5 to 2 eV in our tests of three dioxides."], "caution": "Some of these results are doubtful; see the notes after them.", "structure": {"cell": {"a": 6.926, "b": 11.573, "c": 6.927, "beta": 110.44}, "sites": [["Hg", "2a", 0, 0, 0], ["Pu", "2d", 0, 0.5, 0.5], ["Br", "4i", 0.2618, 0, 0.7378], ["Br", "8j", 0.2454, 0.1679, 0.2455]], "relaxed_in": "r²SCAN+rVV10", "starting_structure": "a calculated one from the Alexandria database"}, "values": {"magnetic_order": "ferromagnetic", "kind_of_order_is_decided_in_this_method": false, "net_moment_μB_per_formula_unit": 4.0, "magnetisation_T": 0.18, "site_moments_μB": {"Pu": 4.03, "Br1": -0.06, "Br2": -0.04}, "with_spin_orbit": {"sizes_of_spin_moments_μB": {"Pu": 3.83}, "net_spin_moment_μB_per_formula_unit": 3.87}, "without_it_on_the_same_k_points": {"sizes_of_spin_moments_μB": {"Pu": 4.03}, "net_spin_moment_μB_per_formula_unit": 4.0}, "list_of_orders": [{"order": "parallel spins", "energy_meV_per_magnetic_atom": 0}, {"order": "spins opposed in half of the Pu–Pu pairs at 6.74 Å and half at 6.93 Å", "energy_meV_per_magnetic_atom": 0.3}, {"order": "spins opposed in all of the Pu–Pu pairs at 6.74 Å and half at 6.93 Å", "energy_meV_per_magnetic_atom": 0.3}, {"order": "spins opposed in all of the Pu–Pu pairs at 6.74 Å and none at 6.93 Å", "energy_meV_per_magnetic_atom": 0.4}]}, "ground_state": {"method": "r²SCAN+rVV10", "program": "dft", "energy_above_hull_meV_per_atom": 48}, "notes_on_the_results": {"notes": ["By their coarse meshes of k-points, the list's energies can be several meV off.", "The magnetic order is undecided, since the lowest states are too close to rank with confidence. One of them has opposed spins and no net moment, and the values are for another.", "This is the lowest state found from ten collinear starts. The list's distances and energies, per Pu, are from rougher runs with fewer k-points, on the structure relaxed from parallel spins. With the full k-points, and relaxed only where that promised a gain, the best other state lies 0.5 meV per Pu higher. The gap depends on the order: in r²SCAN+rVV10 and on the same k-points, another state, with opposed spins and no net moment, has a gap that is 0.07 eV wider. The list leaves out further states, from +1.0 up."]}}